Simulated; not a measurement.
{"formula": "BaSb3", "space_group": "C2/m", "property": "Mössbauer parameters", "of": {"nucleus": "121Sb"}, "method": {"name": "r²SCAN+rVV10", "program": "dft", "known_error": "In our tests its isomer shifts missed 16 measured ones by 0.5 mm/s on average, and its quadrupole couplings missed 83 measured ones of various elements, three of them Sb's, by 10% in the median."}, "notes": ["The parameters are for atoms at rest. The coupling is eQVzz, for a tabulated quadrupole moment Q of −543 mb (Stone, IAEA, INDC(NDS)-0833, 2021). A site's number counts its element's sites in the structure's order.", "The isomer shift is against InSb, from the density at the nucleus by a straight line that is fitted to measured shifts. In our tests that line put InSb itself at +0.47 mm/s, and not at zero. How well it ranks similar crystals hasn't been tested.", "Spin–orbit coupling is left out, which can move the gradients at and beside Sb. In our tests it moved some heavy elements' by next to nothing, and Bi's in Bi₂Se₃ by over half."], "structure": {"cell": {"a": 10.832, "b": 8.56, "c": 6.502, "beta": 112.53}, "sites": [["Ba", "4i", 0.1637, 0, 0.323], ["Sb", "4i", 0.4877, 0, 0.7732], ["Sb", "8j", 0.138, 0.2217, 0.7984]], "relaxed_in": "r²SCAN+rVV10", "starting_structure": "a calculated one from the Materials Project"}, "values": {"sites": {"Sb1": {"isomer_shift_mm_per_s": -1.57, "quadrupole_coupling_mm_per_s": 9.52, "Vzz_1e21_V_per_m2": -21.7, "asymmetry": 0.21, "Vzz_axis": "at 60° to its shortest bond (to Sb)"}, "Sb2": {"isomer_shift_mm_per_s": -0.93, "quadrupole_coupling_mm_per_s": 18.97, "Vzz_1e21_V_per_m2": -43.3, "asymmetry": 0.4, "Vzz_axis": "at 88° to its shortest bond (to Sb)"}}, "mean_isomer_shift_mm_per_s": -1.15}, "ground_state": {"method": "r²SCAN+rVV10", "program": "dft", "energy_above_hull_meV_per_atom": 0, "magnetic_order": "none"}, "notes_on_the_results": {"notes": ["By Löwdin's projections, Sb1's valence shell holds 1.69 s and 3.21 p electrons, of which the p orbital along the axis of Vzz holds 1.24 electrons, and the two across it 0.98 each on average; Sb2's valence shell holds 1.65 s and 3.46 p electrons, of which the p orbital along the axis of Vzz holds 1.47 electrons, and the two across it 1.00 each on average. These counts move charge from anions to cations, so they compare only between sites with like neighbours, and to about 0.03 electron. They can explain a change of tens of percent in a gradient, but no smaller one. In a few test crystals an s electron was worth about −19 mm/s of shift, and a p electron +1."]}, "run_times": {"this_property": ["r²SCAN+rVV10 single point with electric field gradients, 2 runs (8 atoms): 23 s (704 k-points) and 26 s (1,573 k-points) on 16 vCPUs (AMD EPYC).", "r²SCAN+rVV10 single point (8 atoms, 336 k-points): 16 s on 16 vCPUs (Intel Xeon).", "Together these used 17 vCPU-minutes."]}}